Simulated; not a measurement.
{"formula": "La2Pt4ZnGe3", "space_group": "P-4m2", "property": "plasma frequency and Fermi velocity", "method": {"name": "r²SCAN", "program": "The DFT code and BoltzTraP2 26.3.1", "known_error": "In our tests on 28 metals, its plasma frequencies missed the measured ones by 13% in the median and were mostly too high, most of all in the magnets Fe and FeSn, at 1.7 and 2.6 times the measured."}, "notes": ["BoltzTraP2 interpolated the bands from 276 irreducible k-points. The sums over the Fermi surface are at 300 K, without spin–orbit coupling. The plasma frequency is Drude's, unscreened. All electrons are taken to have one mean free path λ, which isn't calculated. Correlations that make electrons heavier are left out."], "structure": {"cell": {"a": 4.372, "c": 10.139}, "sites": [["La", "2g", 0, 0.5, 0.254], ["Pt", "1a", 0, 0, 0], ["Pt", "1b", 0.5, 0.5, 0], ["Pt", "2g", 0, 0.5, 0.6271], ["Zn", "1c", 0.5, 0.5, 0.5], ["Ge", "1d", 0, 0, 0.5], ["Ge", "2g", 0, 0.5, 0.871]], "relaxed_in": "r²SCAN", "starting_structure": "a calculated one from the Alexandria database"}, "values": {"plasma_frequency_eV": 3.88, "rms_fermi_velocity_1e5_m_per_s": 4.79, "resistivity_times_mean_free_path_1e-16_ohm_m2": 16.7, "lowest_plasma_frequency_eV": 2.3, "highest_plasma_frequency_eV": 4.47, "resistivity_times_mean_free_path_along_best_axis_1e-16_ohm_m2": 12.7, "resistivity_times_mean_free_path_along_worst_axis_1e-16_ohm_m2": 45.6}, "ground_state": {"method": "r²SCAN", "program": "dft", "energy_above_hull_meV_per_atom": 0, "magnetic_order": "none"}, "notes_on_the_results": {"notes": ["The plasma frequency is 4.47 eV in the ab plane and 2.30 along c, with a root mean square of 3.88. On their own k-mesh, these sums have 0.49 states per eV and atom at the Fermi level.", "The resistivity times λ is 12.7 × 10⁻¹⁶ Ω m² in the ab plane and 45.6 along c, with a harmonic mean of 16.7."]}, "run_times": {"this_property": ["r²SCAN single point with band energies (10 atoms, 256 k-points, bands at 50 k-points): 32 s on 4 vCPUs (AMD EPYC).", "r²SCAN single point with band energies, 4 runs (10 atoms, 256 k-points): from 17 s (bands at 126 k-points) to 35 s (bands at 320 k-points) on 16 vCPUs (AMD EPYC), summing to 1.7 min.", "BoltzTraP2, band interpolation and Boltzmann transport, 3 runs (10 atoms, 7 bands): from 3 s (50 irreducible k-points) to 4 s (276 irreducible k-points) on 4 vCPUs (AMD EPYC), summing to 10 s.", "Together these used 29 vCPU-minutes."]}}